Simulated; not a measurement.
{"formula": "FeCo6", "space_group": "C2/m", "property": "plasma frequency and Fermi velocity", "method": {"name": "r²SCAN", "program": "The DFT code and BoltzTraP2 26.3.1", "known_error": "In our tests on 28 metals, its plasma frequencies missed the measured ones by 13% in the median and were mostly too high, most of all in the magnets Fe and FeSn, at 1.7 and 2.6 times the measured."}, "notes": ["BoltzTraP2 interpolated the bands from 5514 irreducible k-points. The sums over the Fermi surface are at 300 K, without spin–orbit coupling. The plasma frequency is Drude's, unscreened. All electrons are taken to have one mean free path λ, which isn't calculated. Correlations that make electrons heavier are left out.", "These are the figures of the magnetic order that is given, and can change much with that order.", "The remaining notes are on the crystal's structure and ground state.", "r²SCAN puts the magnetic metals Cr, Fe and Co too low in energy beside many of their compounds, so one that has been made can seem unstable, most of all where that element is among its competing phases.", "r²SCAN can give a metal moments that are too large, or that the real one lacks, and can choose the wrong order."], "structure": {"cell": {"a": 8.429, "b": 3.969, "c": 4.662, "beta": 95.77}, "sites": [["Fe", "2a", 0, 0, 0], ["Co", "4i", 0.1432, 0, 0.5753], ["Co", "4i", 0.2847, 0, 0.1434], ["Co", "4i", 0.4278, 0, 0.7135]], "relaxed_in": "r²SCAN", "starting_structure": "a calculated one from the Alexandria database"}, "values": {"plasma_frequency_eV": 7.46, "rms_fermi_velocity_1e5_m_per_s": 5.23, "resistivity_times_mean_free_path_1e-16_ohm_m2": 6.28, "lowest_plasma_frequency_eV": 7.39, "highest_plasma_frequency_eV": 7.56, "resistivity_times_mean_free_path_along_best_axis_1e-16_ohm_m2": 6.03, "resistivity_times_mean_free_path_along_worst_axis_1e-16_ohm_m2": 6.46, "spin_polarisation_of_current_percent": 59}, "ground_state": {"method": "r²SCAN", "program": "dft", "energy_above_hull_meV_per_atom": 6, "magnetic_order": "ferromagnetic"}, "notes_on_the_results": {"notes": ["The plasma frequency is 7.56 eV at 6° from a, 7.43 at 6° from the normal to the ab plane and 7.39 along b, with a root mean square of 7.46.", "The resistivity times λ is 6.03 × 10⁻¹⁶ Ω m² normal to the bc plane, 6.36 along c and 6.46 along b, with a harmonic mean of 6.28.", "The mean plasma frequency is 6.65 eV for the majority spin and 3.39 eV for the minority spin, which add in squares. In these sums the two spins have 0.13 and 0.73 states per eV and atom, with root-mean-square velocities of 12.0 and 2.58 × 10⁵ m/s. With one relaxation time, the current's spin polarisation is 59%, in favour of the majority spin."]}, "run_times": {"this_property": ["r²SCAN single point with band energies, 21 runs (7 atoms, 1,200 k-points, spin-polarised): from 22 s (bands at 267 k-points) to 35 s (bands at 320 k-points) on 16 vCPUs (AMD EPYC), summing to 9.8 min.", "BoltzTraP2, band interpolation and Boltzmann transport, 3 runs (7 atoms): from 29 s (14 bands, 267 irreducible k-points) to 57 s (15 bands, 1,887 irreducible k-points) on 4 vCPUs (AMD EPYC), summing to 1.9 min.", "BoltzTraP2, band interpolation and Boltzmann transport (7 atoms, 15 bands, 5,514 irreducible k-points): 1.9 min on 32 vCPUs (AMD EPYC).", "Together these used 3.7 vCPU-hours."]}}